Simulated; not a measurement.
{"formula": "Ca3Pd4Sb2", "space_group": "C2/m", "property": "band gap", "method": {"name": "HSE06, without phonons or spin–orbit coupling, but for the values that name the coupling", "program": "dft", "known_error": "In our tests HSE06 closed several narrow gaps, of up to 0.3 eV, and an optical one of 0.75 eV. A zero can also be false where the real crystal has a lower symmetry."}, "structure": {"cell": {"a": 10.248, "b": 4.549, "c": 8.791, "beta": 96.24}, "sites": [["Ca", "2a", 0, 0, 0], ["Ca", "4i", 0.3716, 0, 0.6104], ["Pd", "4i", 0.083, 0, 0.6307], ["Pd", "4i", 0.2649, 0, 0.9113], ["Sb", "4i", 0.3295, 0, 0.2196]], "relaxed_in": "r²SCAN", "starting_structure": "a calculated one from the Alexandria database"}, "values": {"band_gap_eV": 0.0, "band_gap_with_spin_orbit_eV": 0.0}, "ground_state": {"method": "r²SCAN", "program": "dft", "energy_above_hull_meV_per_atom": 59, "band_gap_eV": 0.0, "band_gap_with_spin_orbit_eV": 0.0, "magnetic_order": "none"}, "notes_on_the_results": {"notes": ["When HSE06 is made self-consistent with spin–orbit coupling, there is still no gap."]}, "run_times": {"this_property": ["HSE06 single point with band energies (9 atoms, 100 k-points, bands at 11 k-points): 59 s on 16 vCPUs (AMD EPYC).", "r²SCAN+SOC single point with band energies (9 atoms, 144 k-points, with a search for the band edges over many further k-points): 44 s on 16 vCPUs (AMD EPYC).", "HSE06+SOC single point with band energies (9 atoms, 100 k-points, bands at 2 k-points): 2.2 min on 32 vCPUs (AMD EPYC).", "Together these used 98 vCPU-minutes."]}}